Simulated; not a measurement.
{"formula": "La2TiO5", "space_group": "Pnma", "property": "point defect", "of": {"defect": "interstitial La"}, "method": {"name": "HSE06 supercell at one k-point, with the atoms held where r²SCAN left them after a search in PBEsol, and corrected for its size", "program": "VASP 6.6.1, with our DFT code for the band gap and the permittivities, and pydefect 0.10.1 for the correction", "known_error": "This sort of defect wasn't checked systematically, but donors' levels deeper than 0.1 eV were 0.3 eV from measured ones on average, and anion vacancies' 0.5 eV."}, "notes": ["Charges from +3 to +1 were calculated, in a supercell of 96 atoms whose images lie 11.0 Å apart. There, at one mean-value k-point, away from Γ, VASP relaxed eleven defect structures with PBEsol, and then, with r²SCAN, the best at each charge that the defect held. A relaxation stops, often at its first step in the second functional, once it is predicted to gain under 4 meV more in the first or 8 meV in the second, and that gain is counted. One that runs out of steps may have up to 50 meV left. The size correction (after Kumagai and Oba) uses a static permittivity of 15 to 72 by axis.", "Where La has a partly filled d or f shell, its levels are less sure, since its structures and spins come from semilocal functionals, and a hybrid too can misplace such a shell.", "Each charge's spin was chosen at a k-point that splits degenerate levels, and in PBEsol unless another came close there, so a higher one may be the true one. Only its likeliest places were calculated, so a lower one may have been missed. Only the nearest neighbours are listed, so longer bonds may be left out.", "In such a compound of Ti, HSE06's gap may be too wide as well as too narrow, and the levels' depths err with it.", "The remaining notes are on the crystal's structure and ground state.", "In a wide-gap oxide of Ti, V, Nb, Ta, Mo or W, the gap in r²SCAN is typically 0 to 15% below the measured edge of absorption, by our tests."], "caution": "Some of these results are doubtful; see the notes after them.", "structure": {"cell": {"a": 11.038, "b": 3.929, "c": 11.431}, "sites": [["La", "4c", 0.096, 0.25, 0.2157], ["La", "4c", 0.1364, 0.25, 0.5608], ["Ti", "4c", 0.1935, 0.25, 0.8722], ["O", "4c", 0.0385, 0.25, 0.8299], ["O", "4c", 0.2264, 0.25, 0.0337], ["O", "4c", 0.2618, 0.25, 0.3758], ["O", "4c", 0.2811, 0.25, 0.7298], ["O", "4c", 0.4915, 0.25, 0.102]], "relaxed_in": "r²SCAN", "starting_structure": "a measured one from the Crystallography Open Database"}, "values": {"host_band_gap_eV": 5.12, "stable_charges": [3, 1, 0], "further_charges_may_be_stable": true, "transition_levels": [{"charges": "+3/+1", "above_valence_band_eV": 3.9, "below_conduction_band_eV": 1.23}, {"charges": "+1/0", "above_valence_band_eV": null, "below_conduction_band_eV": null}]}, "ground_state": {"method": "r²SCAN", "program": "our DFT code", "energy_above_hull_meV_per_atom": 0, "magnetic_order": "none"}, "notes_on_the_results": {"notes": ["VASP then ran HSE06 on three of the defect's structures and on the perfect cell, with the atoms held. Those are the states that were stable in r²SCAN or might become so, with any other spin that lay lowest in PBEsol but that neither of the two could hold, and the hybrid hasn't tested any other charge. The valence-band top is the perfect cell's highest level, moved by r²SCAN's step from its k-point to the true top, and the gap of 5.1 eV is HSE06's by our DFT code.", "As the Fermi level rises through the gap, the defect's charge goes from +3 to +1, then 0. (+3/+1) lies 3.90 eV above the valence-band top and 1.23 eV below the conduction-band bottom. It takes more than one electron at once, but there the charge +2 lies 0.04 eV higher, so near that a negative U isn't shown. (+1/0) isn't settled: at a charge of 0, a further electron may well be held like the one before it, but this method can't show by how much. It isn't known whether the defect can turn negative.", "Counting from the valence-band top, the study from r²SCAN's energies, in the same gap, has (+3/+2) at 3.82 eV; (+2/+1) at 3.95 eV; (+1/0) not settled.", "At a charge of +3, it has 7 O at 2.38 to 2.53 Å. At a charge of +1, with two unpaired electrons and 90% of the atoms' spin on two Ti and one La, it has 7 O at 2.42 to 2.75 Å and 2 Ti at 2.88 Å.", "At a charge of +2, HSE06 leaves a force of 1.0 eV/Å, net of any in the perfect cell, on an atom of a localised state that misses being stable by 0.04 eV, so that state might gain up to some tenths of an eV by relaxing."]}, "run_times": {"this_property": ["Our DFT code, r²SCAN single point (32 atoms, 20 k-points): 21 s on 4 vCPUs (AMD EPYC).", "Our DFT code, HSE06 single point with band energies (32 atoms, 12 k-points, bands at 2 k-points): 4.9 min on 16 vCPUs (AMD EPYC).", "Our DFT code, r²SCAN single point with band energies (32 atoms, 48 k-points, bands at 4 k-points): 12 s on 16 vCPUs (AMD EPYC).", "Our DFT code, r²SCAN DFPT Γ-point phonons, permittivity and Born charges with their ground state (32 atoms, 20 k-points, further k-points of its own for the field's response): 1.9 min on 16 vCPUs (AMD EPYC).", "pydefect, finite-size charge corrections, 17 runs: 3 to 4 s each on 4 vCPUs, summing to 60 s.", "Its runs, timed or not, include those on the perfect crystal, and the semilocal search for the defect's structures."]}}